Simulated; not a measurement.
{"formula": "CsMg4BiSb2", "space_group": "P4/mmm", "property": "Mössbauer parameters", "of": {"nucleus": "121Sb"}, "method": {"name": "r²SCAN+rVV10", "program": "dft", "known_error": "In our tests its isomer shifts missed 16 measured ones by 0.5 mm/s on average, and its quadrupole couplings missed 83 measured ones of various elements, three of them Sb's, by 10% in the median."}, "notes": ["The parameters are for atoms at rest. Velocities are for the γ ray of 37.13 keV. The coupling is eQVzz, for the ground level's tabulated quadrupole moment Q of −543 mb (Stone, IAEA, INDC(NDS)-0833, 2021).", "The isomer shift is against InSb, from the density at the nucleus by a straight line that is fitted to the measured shifts of 16 sites. In our tests that line put InSb itself at +0.47 mm/s, and not at zero. How well it ranks similar crystals hasn't been tested.", "Spin–orbit coupling is left out, which can move the gradients at and beside Bi and Sb. In our tests it moved some heavy elements' by next to nothing, and Bi's in Bi₂Se₃ by over half.", "The remaining notes are on the crystal's structure and ground state.", "Without spin–orbit coupling, the gap in r²SCAN+rVV10 of a compound of Pb, Bi or Po can be far wider than the real one, as it is in PbTe and Bi₂Te₃.", "With spin–orbit coupling a gap in r²SCAN+rVV10 is usually too narrow, so it needn't be nearer the real one than the gap without."], "values": {"sites": {"Sb": {"isomer_shift_mm_per_s": 0.66, "quadrupole_coupling_mm_per_s": 0.63, "Vzz_1e21_V_per_m2": -1.43, "asymmetry": 0, "Vzz_axis": "along c"}}}, "structure": {"cell": {"a": 4.75, "c": 11.461}, "sites": [["Cs", "1a", 0, 0, 0], ["Mg", "4i", 0, 0.5, 0.337], ["Bi", "1b", 0, 0, 0.5], ["Sb", "2h", 0.5, 0.5, 0.2042]], "relaxed_in": "r²SCAN+rVV10", "starting_structure": "a calculated one from the Alexandria database"}, "ground_state": {"method": "r²SCAN+rVV10", "program": "dft", "energy_above_hull_meV_per_atom": 16, "magnetic_order": "none"}, "notes_on_the_results": {"notes": ["By Löwdin's projections, Sb's valence shell holds 1.76 s and 4.62 p electrons, of which the p orbital along the axis of Vzz holds 1.56 electrons, and the two across it 1.53 each on average. These counts move charge from anions to cations, so they compare only between sites with like neighbours, and to about 0.03 electron. In our tests an imbalance of under 0.2 electron followed the gradient poorly. In a few test crystals an s electron was worth about −19 mm/s of shift, and a p electron +1."]}, "run_times": {"this_property": ["r²SCAN+rVV10 single point with electric field gradients (8 atoms, 144 k-points): 20 s on 4 vCPUs (Intel Xeon).", "r²SCAN+rVV10 single point (8 atoms, 144 k-points): 40 s on 4 vCPUs (Intel Xeon).", "Together these used 4.0 vCPU-minutes."]}}